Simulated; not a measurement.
{"formula": "Zn3CrN4", "space_group": "Pmn2_1", "property": "band gap under pressure", "method": {"name": "r²SCAN, from cells of slightly less and more volume with the shape and atoms relaxed, at 0 K", "program": "dft", "known_error": "In our tests of r²SCAN on nine mostly stiff crystals without moments, the gap's dE/d ln V was on average 1.0 eV from the measured one and its dE/dP 7 meV per GPa, though a soft crystal's error per GPa can be many times that."}, "notes": ["The remaining notes are on the crystal's structure and ground state.", "The gap in r²SCAN is typically 20 to 30% too narrow, by our tests."], "caution": "Some of these results are doubtful; see the notes after them.", "structure": {"cell": {"a": 6.318, "b": 5.481, "c": 5.21}, "sites": [["Zn", "2a", 0, 0.1594, 0], ["Zn", "4b", 0.248, 0.3296, 0.4973], ["Cr", "2a", 0, 0.8273, 0.5013], ["N", "2a", 0, 0.1265, 0.6131], ["N", "2a", 0, 0.8252, 0.1707], ["N", "4b", 0.2284, 0.6779, 0.6124]], "relaxed_in": "r²SCAN", "starting_structure": "a calculated one from the Alexandria database"}, "values": {"gap_slope_with_pressure_meV_per_GPa": 3.5, "gap_slope_with_log_volume_eV": -0.6, "least_direct_gap_slope_with_log_volume_eV": -0.74, "hydrostatic_bulk_modulus_GPa": 169}, "ground_state": {"method": "r²SCAN", "program": "dft", "energy_above_hull_meV_per_atom": 0, "band_gap_eV": 1.3, "magnetic_order": "none"}, "notes_on_the_results": {"notes": ["With 2% less and more volume (steps of 0.02 in ln V), and the shape and atoms relaxed, the pressure changes by +3.53 and −3.23 GPa, which is a bulk modulus of 169 GPa. Each 1% of volume changes a by 0.35%, b by 0.35% and c by 0.30%.", "The r²SCAN gap changes by +12 meV when squeezed and by −12 meV when stretched, so dE/d ln V is −0.60 eV and dE/dP is 3.5 meV per GPa.", "The least direct gap changes by +15 meV when squeezed and by −15 meV when stretched, so its dE/d ln V is −0.74 eV and its dE/dP is 4.4 meV per GPa.", "A slope of under 1 eV in the volume is within the method's error, so even its sign is unsure."]}, "run_times": {"this_property": ["r²SCAN relaxation in a fixed cell, 4 runs (16 atoms, 200 k-points): from 51 s (2 steps) to 69 s (5 steps) on 4 vCPUs (Intel Xeon 6975P-C), summing to 4.0 min.", "r²SCAN relaxation in a fixed cell, 2 runs (16 atoms, 200 k-points, 2 steps): 16 to 20 s each on 16 vCPUs (AMD EPYC).", "r²SCAN single point with band energies, 3 runs (16 atoms): from 19 s (54 k-points, bands at 44 k-points) to 38 s (54 k-points, bands at 59 k-points) on 4 vCPUs (AMD EPYC), summing to 89 s.", "Together these used 32 vCPU-minutes."]}}